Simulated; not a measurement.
{"formula": "Zr5CSb3", "space_group": "P6_3/mcm", "property": "plasma frequency and Fermi velocity", "method": {"name": "r²SCAN", "program": "The DFT code and BoltzTraP2 26.3.1", "known_error": "In our tests on 28 metals, its plasma frequencies missed the measured ones by 13% in the median and were mostly too high, most of all in the magnets Fe and FeSn, at 1.7 and 2.6 times the measured."}, "notes": ["BoltzTraP2 interpolated the bands from 144 irreducible k-points. The sums over the Fermi surface are at 300 K, without spin–orbit coupling. The plasma frequency is Drude's, unscreened. All electrons are taken to have one mean free path λ, which isn't calculated. Correlations that make electrons heavier are left out."], "structure": {"cell": {"a": 8.406, "c": 5.871}, "sites": [["Zr", "4d", "1/3", "2/3", 0], ["Zr", "6g", 0.2202, 0, 0.25], ["C", "2b", 0, 0, 0], ["Sb", "6g", 0.5958, 0, 0.25]], "relaxed_in": "r²SCAN", "starting_structure": "a calculated one from the Materials Project"}, "values": {"plasma_frequency_eV": 2.11, "rms_fermi_velocity_1e5_m_per_s": 2.22, "resistivity_times_mean_free_path_1e-16_ohm_m2": 27.2, "lowest_plasma_frequency_eV": 1.77, "highest_plasma_frequency_eV": 2.67, "resistivity_times_mean_free_path_along_best_axis_1e-16_ohm_m2": 18.3, "resistivity_times_mean_free_path_along_worst_axis_1e-16_ohm_m2": 35.9}, "ground_state": {"method": "r²SCAN", "program": "dft", "energy_above_hull_meV_per_atom": 0, "magnetic_order": "none"}, "notes_on_the_results": {"notes": ["The plasma frequency is 1.77 eV in the ab plane and 2.67 along c, with a root mean square of 2.11.", "The resistivity times λ is 35.9 × 10⁻¹⁶ Ω m² in the ab plane and 18.3 along c, with a harmonic mean of 27.2."]}, "run_times": {"this_property": ["r²SCAN single point with band energies, 5 runs (18 atoms, 175 k-points): from 12 s (bands at 60 k-points) to 36 s (bands at 320 k-points) on 16 vCPUs (AMD EPYC), summing to 1.9 min.", "BoltzTraP2, band interpolation and Boltzmann transport, 3 runs (18 atoms): from 3 s (8 bands, 35 irreducible k-points) to 3 s (8 bands, 144 irreducible k-points) on 4 vCPUs (AMD EPYC), summing to 9 s.", "Together these used 31 vCPU-minutes."]}}